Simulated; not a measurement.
{"formula": "Mg2Mo3O8", "space_group": "P6_3mc", "property": "point defect", "of": {"defect": "Nb on Mo's site"}, "method": {"name": "r²SCAN supercell at one k-point, searched from several starting structures in PBEsol, relaxed in VASP, given its energies by single points in our DFT code, corrected for its size, and set against HSE06's band edges", "program": "VASP 6.6.1 for the supercells' structures, with our DFT code for their energies, our DFT code for the band edges and the permittivity, and pydefect 0.10.1 for the correction", "known_error": "Twenty-four acceptors' levels were 0.26 eV from measured ones on average, and mostly too deep; formation energies were 0.5 eV off for Schottky and Frenkel pairs, nearly all in halides, and a like calculation of neutral oxygen vacancies was 0.8 eV off. All those tests but the oxygen vacancies' had VASP's energies for the supercells, and not our DFT code's. The cells weren't relaxed again in our DFT code, which would usually change the energies only slightly. A capture's relaxation and emission peak are more sensitive to that."}, "notes": ["Charges from +1 to −1 were calculated, in a supercell of 78 atoms whose images lie 9.9 Å apart. There, at one mean-value k-point, away from Γ, VASP relaxed nine defect structures with PBEsol, and then, with r²SCAN, the best at each charge that the defect held. A relaxation stops, often at its first step in the second functional, once it is predicted to gain under 4 meV more in the first or 8 meV in the second, and that gain is counted. One that runs out of steps may have up to 50 meV left. The size correction (after Kumagai and Oba) uses a static permittivity of 6.8 to 13.8 by axis.", "Where Nb has a partly filled d or f shell, its levels are less sure, since r²SCAN misplaces such a shell.", "Only the nearest neighbours are listed, so longer bonds may be left out. In such a compound of Mo, HSE06's gap may be too wide as well as too narrow, and the levels' depths err with it. The edges' error also passes into the formation energies of charged states, and of those with a shallow or localised carrier.", "The remaining notes are on the crystal's structure and ground state.", "The gap in r²SCAN is typically 20 to 30% too narrow, by our tests."], "values": {"host_band_gap_eV": 2.98, "stable_charges": [1, 0, -1], "transition_levels": [{"charges": "+1/0", "above_valence_band_eV": 1.11, "below_conduction_band_eV": 1.88}, {"charges": "0/-1", "above_valence_band_eV": 1.86, "below_conduction_band_eV": 1.12}], "formation_energy_with_fermi_level_at_valence_band_top_eV": {"+1": -0.05, "0": 1.05, "-1": 2.92}, "formation_energy_with_fermi_level_in_mid_gap_eV": 1.05, "growth_for_these_energies": {"favours_the_defect": "most", "chemical_potentials_from_elements_at_0_K_eV": {"Nb": -2.3, "Mo": 0.0}, "in_equilibrium_with": ["elemental Mo", "solid Mg₄Nb₂O₉ from the Materials Project", "solid MgNb₂O₆ from the Materials Project"]}, "unpaired_electrons": {"+1": 0, "0": 1, "-1": 0}, "capture_of_a_carrier": {"charge_before": -1, "captures": "hole", "zero_phonon_line_eV": 1.86, "relaxation_energy_eV": null, "mean_phonon_energy_meV": null, "huang_rhys_factor": null, "classical_barrier_to_nonradiative_capture_eV": null, "emission_peak_if_radiative_eV": null, "emission_width_at_300_K_eV": null}}, "structure": {"cell": {"a": 5.754, "c": 9.923}, "sites": [["Mg", "2b", "1/3", "2/3", 0], ["Mg", "2b", "1/3", "2/3", 0.4355], ["Mo", "6c", 0.1455, 0.8545, 0.6968], ["O", "2a", 0, 0, 0.0543], ["O", "2b", "1/3", "2/3", 0.8024], ["O", "6c", 0.1674, 0.8326, 0.3138], ["O", "6c", 0.4875, 0.5125, 0.5806]], "relaxed_in": "r²SCAN", "starting_structure": "a measured one from the Crystallography Open Database"}, "ground_state": {"method": "r²SCAN", "program": "our DFT code", "energy_above_hull_meV_per_atom": 0, "magnetic_order": "none"}, "notes_on_the_results": {"notes": ["Aligned by the mean electrostatic potential, HSE06's valence-band top lies 0.58 eV below r²SCAN's, and its conduction-band bottom 0.41 eV above r²SCAN's, whose gap is 1.99 eV with the supercell's settings. Unless it is said below, a deep level stays put while those edges move, so its depth changes by that edge's shift.", "The formation energies and levels are from single points in our DFT code with r²SCAN, at the same k-point, on the structures that VASP relaxed: the perfect cell's and the defect's at charges of +1, 0 and −1. The elements' energies are our DFT code's too, as the chemical potentials are. The structures, the spins, the orbitals that decide which states count and the relaxation that follows a capture are VASP's. So are r²SCAN's own gap and band edges above, and the energy by which the perfect crystal traps a carrier, which therefore compares only roughly with the energies here.", "At a charge of +1, it has 6 O at 1.99 to 2.12 Å, where Mo had 6 O at 1.95 to 2.15 Å. At a charge of 0, with one unpaired electron and 81% of the atoms' spin on two Mo and one Nb, it has 6 O at 2.00 to 2.14 Å, where Mo had 6 O at 1.95 to 2.15 Å. At a charge of −1, it has 6 O at 2.01 to 2.20 Å, where Mo had 6 O at 1.95 to 2.15 Å.", "At a charge of −1 the defect can capture a hole from the valence-band top, which frees 1.86 eV. The energy that the atoms then give to phonons is too sensitive to the small forces that were left on the initial structure, so it isn't given, and nor is what follows from it. Any error in HSE06's gap passes into these energies. The hole is taken from its band's edge, though by this method it first traps itself in this crystal, by 0.61 eV, which would lower the zero-phonon line by as much.", "O₂ is taken as no richer than at 1000 K and 1 bar, and all else is at 0 K. With the Fermi level less than 0.05 eV above the valence-band top, or less than 0.06 eV below the conduction-band bottom, its energy is below zero, so it would form until it had pushed the Fermi level back."]}, "run_times": {"this_property": ["Our DFT code, r²SCAN single point, 5 runs: from 14 s (26 atoms, 48 k-points) to 60 s (78 atoms, 1 k-point, spin-polarised) on 4 vCPUs (Intel Xeon), summing to 3.2 min.", "Our DFT code, HSE06 single point with band energies (26 atoms, 48 k-points, bands at 1 k-point): 59 s on 16 vCPUs (AMD EPYC).", "Our DFT code, r²SCAN single point with band energies (26 atoms, 75 k-points, bands at 4 k-points): 21 s on 4 vCPUs (Intel Xeon).", "Our DFT code, r²SCAN DFPT Γ-point phonons, permittivity and Born charges with their ground state (26 atoms, 75 k-points, further k-points of its own for the field's response): 3.0 min on 16 vCPUs (Intel Xeon).", "pydefect, finite-size charge corrections, 9 runs: 2 to 3 s each on 4 vCPUs (AMD EPYC), summing to 25 s.", "Its runs, timed or not, include those on the perfect crystal, and any on an element, but not those behind its hull of competing phases."]}}